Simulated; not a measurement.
{"material": "amorphous Si₆₉Ca₂₅Zr₆ oxide", "family": "silicate glasses and oxynitrides", "design": {"base": "Si", "second": "Ca", "second_percent": 25, "third": "Zr", "third_percent": 6, "fourth": null, "fourth_percent": 0, "nitrogen": 0}, "nominal_atomic_percent": {"Ca": 9.09, "O": 63.64, "Si": 25.09, "Zr": 2.18}, "method": "One cell of this glass, which learned potentials quenched from the melt and DFT then relaxed. One cell's values scatter about the glass's. Springs kept the hot anions from pairing. So fast a quench leaves more disorder than a real glass has, and the composition may really crystallise or unmix. VASP then calculated the cells in r²SCAN+rVV10 at one k-point, without spin. A cell counts as relaxed if no force is over 0.15 eV/Å. A learned potential proposes how the ions follow a strain or a field, and directions in which it slides are pinned. That can leave one cell's modulus a fifth too high. The moduli are Voigt's averages, an upper bound. Neighbours are counted within 1.32 times the cation's usual distance to its three nearest anions, and their means are over the cations. The mean bond length averages each kind of bond's median. The formation energy is from the elements' crystals and molecules, whose runs had their own cutoff and k-meshes, with no correction. The electrons' responses are plain r²SCAN's. The spectrum is of independent electrons on a finer mesh, with the empty bands raised by HSE06's shift. Tauc's line is fitted where α is 30,000 to 200,000 per cm, and no gap is given where it ends well below the cells' lowest transitions. The index is at 633 nm, from ε∞ in a finite field, with that spectrum's dispersion.", "check_against_measurements": {"summary": "Against measurements on dense films and bulk glasses of oxides and oxynitrides, this method's mean error, and its root-mean-square error in a change, were: density 1% low and 5% (45 cases); Young's modulus 18% low and 21% (29 cases); index 1% high and 3% (34 cases); dielectric constant κ 3% low and 37% (76 cases); Tauc gap 13% low and 23% (31 cases, and 1 with no value). Over amorphous materials of all sorts, they were 1% high and 2% for 50 bond lengths, and 1% high and 13% for 53 coordination numbers. No formation energy or thermal conductivity was compared.", "properties": {"density": {"bar": "met", "least_change_taken_as_resolved": "12%"}, "Young's modulus": {"bar": "missed, with an error in a change of 21% (23% among films), against a bar of 11% and 64% for predicting no change", "least_change_taken_as_resolved": "26%"}, "refractive index": {"bar": "missed, with an error in a change of 4.1% among films, against a bar of 3.5% and 19% for predicting no change", "least_change_taken_as_resolved": "7%"}, "dielectric constant κ": {"bar": "missed, with an error in a change of 37% (45% among films), against a bar of 15% and 90% for predicting no change", "least_change_taken_as_resolved": "45%"}, "Tauc gap": {"bar": "missed, with an error in a change of 23%, against a bar of 9% and 39% for predicting no change", "least_change_taken_as_resolved": "26%"}, "mean bond length": {"bar": "missed, with an error in a change of 2.7% among films, against a bar of 2% and 22% for predicting no change", "least_change_taken_as_resolved": "4%"}, "mean coordination number": {"bar": "missed, with an error in a change of 13% (15% among films), against a bar of 10% and 69% for predicting no change", "least_change_taken_as_resolved": "17%"}}}, "atoms_in_the_cell": {"Ca": 9, "O": 63, "Si": 25, "Zr": 2}, "density_g_per_cm3": 2.673, "youngs_modulus_gpa": 69.042, "mean_coordination": 4.694, "mean_bond_length_angstrom": 1.923, "formation_energy_ev_per_atom": -3.119, "static_dielectric_constant": 6.524, "refractive_index": 1.584, "tauc_gap_ev": 5.601, "bulk_modulus_gpa": 47.498, "shear_modulus_gpa": 27.447, "electronic_dielectric_constant": 2.471, "hse06_gap_between_levels_at_gamma_ev": 5.877, "failures": [], "structure_from_the_learned_potential": {"cubic_cell_side_angstrom": 11.21, "positions_angstrom": {"Ca": [[6.243, 9.446, 7.461], [11.016, 1.792, 8.263], [1.421, 7.417, 2.215], [8.791, 4.648, 9.261], [10.043, 1.525, 4.845], [7.484, 1.345, 7.528], [0.721, 1.333, 1.316], [1.105, 10.134, 4.663], [5.66, 5.415, 5.967]], "O": [[6.061, 4.374, 2.061], [4.608, 9.386, 5.497], [8.808, 3.13, 3.346], [5.031, 11.083, 3.395], [8.517, 7.677, 4.41], [1.713, 6.937, 11.085], [3.471, 6.318, 1.976], [5.952, 4.127, 10.74], [9.645, 0.447, 7.01], [6.427, 7.313, 6.796], [3.281, 5.202, 6.964], [6.749, 10.884, 9.094], [4.327, 6.84, 4.517], [0.124, 4.181, 5.24], [10.915, 9.187, 9.497], [6.271, 0.041, 5.974], [3.019, 0.652, 4.6], [0.801, 6.143, 7.051], [4.332, 4.499, 3.953], [6.299, 3.014, 4.316], [1.922, 5.565, 3.876], [8.35, 2.695, 5.886], [2.108, 2.956, 4.239], [0.029, 8.864, 3.124], [10.422, 4.023, 7.707], [3.372, 2.545, 6.423], [4.084, 8.051, 10.78], [2.756, 7.772, 6.289], [6.192, 6.651, 0.513], [6.204, 9.42, 0.092], [4.611, 3.534, 8.487], [1.098, 1.813, 10.304], [8.188, 4.916, 0.57], [6.75, 9.428, 4.104], [10.831, 10.137, 0.812], [9.132, 10.199, 5.012], [10.851, 5.879, 0.987], [10.808, 6.344, 9.526], [8.667, 9.179, 7.493], [8.599, 2.39, 9.383], [3.886, 5.562, 10.046], [8.536, 6.87, 8.591], [3.401, 3.144, 10.718], [9.802, 5.658, 3.382], [0.364, 3.62, 2.58], [7.711, 0.648, 0.121], [2.543, 7.204, 8.7], [6.178, 7.691, 9.293], [1.066, 4.429, 10.636], [8.605, 9.527, 10.594], [1.971, 3.399, 8.457], [7.701, 5.118, 4.818], [9.698, 2.494, 0.648], [4.401, 2.229, 2.641], [0.927, 1.319, 6.043], [10.86, 0.23, 3.102], [9.766, 6.124, 6.082], [2.6, 0.405, 2.028], [11.013, 9.233, 6.626], [10.036, 0.452, 10.134], [2.602, 8.71, 3.84], [6.734, 5.133, 8.158], [8.833, 9.669, 2.524]], "Si": [[10.115, 10.084, 10.553], [3.288, 3.651, 7.567], [0.433, 5.911, 10.813], [5.661, 10.442, 4.734], [3.592, 8.236, 4.963], [1.884, 3.153, 10.105], [2.29, 1.853, 5.4], [10.886, 5.007, 6.569], [4.529, 4.091, 10.032], [6.595, 5.077, 0.698], [8.94, 1.584, 10.738], [6.967, 6.712, 8.187], [3.721, 0.775, 3.055], [1.091, 4.149, 3.916], [7.841, 3.456, 4.592], [9.626, 10.106, 6.584], [5.275, 3.458, 3.141], [2.358, 6.56, 7.244], [8.313, 9.211, 3.986], [10.429, 10.025, 2.409], [5.716, 7.943, 10.844], [7.25, 10.461, 10.558], [3.544, 5.828, 3.443], [8.975, 6.173, 4.632], [3.08, 6.941, 10.208]], "Zr": [[10.23, 7.868, 8.167], [9.737, 4.296, 1.849]]}}, "structure_relaxed_by_dft": {"cubic_cell_side_angstrom": 11.186, "positions_angstrom": {"Ca": [[6.207, 9.44, 7.453], [10.995, 1.779, 8.245], [1.415, 7.428, 2.185], [8.772, 4.634, 9.239], [10.012, 1.516, 4.837], [7.461, 1.366, 7.533], [0.719, 1.331, 1.309], [1.097, 10.092, 4.68], [5.645, 5.418, 5.937]], "O": [[6.065, 4.361, 2.075], [4.586, 9.381, 5.487], [8.786, 3.127, 3.341], [5.028, 11.061, 3.377], [8.516, 7.672, 4.412], [1.704, 6.927, 11.039], [3.451, 6.283, 1.943], [5.946, 4.122, 10.722], [9.61, 0.454, 7.007], [6.378, 7.311, 6.785], [3.288, 5.194, 6.938], [6.744, 10.867, 9.08], [4.324, 6.838, 4.48], [0.126, 4.163, 5.235], [10.911, 9.153, 9.464], [6.265, 0.054, 5.962], [3.012, 0.636, 4.583], [0.808, 6.115, 7.048], [4.317, 4.492, 3.949], [6.28, 3.01, 4.327], [1.915, 5.559, 3.872], [8.339, 2.703, 5.889], [2.106, 2.945, 4.228], [0.015, 8.839, 3.141], [10.401, 3.997, 7.705], [3.363, 2.527, 6.411], [4.076, 8.037, 10.774], [2.719, 7.751, 6.224], [6.182, 6.642, 0.547], [6.2, 9.405, 0.114], [4.613, 3.506, 8.471], [1.09, 1.803, 10.274], [8.183, 4.906, 0.565], [6.724, 9.394, 4.101], [10.82, 10.094, 0.81], [9.097, 10.202, 4.997], [10.832, 5.889, 1.0], [10.772, 6.315, 9.499], [8.626, 9.154, 7.473], [8.578, 2.385, 9.372], [3.875, 5.548, 10.007], [8.508, 6.853, 8.562], [3.391, 3.138, 10.709], [9.806, 5.638, 3.393], [0.369, 3.603, 2.566], [7.71, 0.641, 0.144], [2.577, 7.217, 8.657], [6.164, 7.663, 9.292], [1.048, 4.412, 10.63], [8.595, 9.494, 10.564], [1.973, 3.415, 8.443], [7.685, 5.119, 4.811], [9.696, 2.484, 0.653], [4.384, 2.223, 2.634], [0.92, 1.295, 6.025], [10.833, 0.234, 3.093], [9.75, 6.109, 6.085], [2.587, 0.395, 2.006], [10.97, 9.212, 6.601], [10.021, 0.445, 10.111], [2.609, 8.715, 3.791], [6.713, 5.115, 8.119], [8.805, 9.651, 2.508]], "Si": [[10.108, 10.048, 10.521], [3.292, 3.643, 7.548], [0.424, 5.898, 10.79], [5.649, 10.429, 4.724], [3.588, 8.231, 4.923], [1.877, 3.146, 10.088], [2.284, 1.837, 5.384], [10.865, 4.985, 6.569], [4.523, 4.076, 10.013], [6.59, 5.067, 0.709], [8.928, 1.576, 10.723], [6.938, 6.698, 8.167], [3.708, 0.762, 3.033], [1.088, 4.14, 3.906], [7.824, 3.455, 4.593], [9.583, 10.092, 6.572], [5.261, 3.446, 3.143], [2.361, 6.553, 7.213], [8.289, 9.197, 3.973], [10.404, 10.002, 2.404], [5.707, 7.93, 10.844], [7.243, 10.438, 10.545], [3.532, 5.816, 3.421], [8.967, 6.167, 4.63], [3.08, 6.935, 10.176]], "Zr": [[10.203, 7.835, 8.134], [9.724, 4.29, 1.844]]}}, "run_times": ["melt and quench on the learned potential PET-MAD-S 1.6 (with VASP's single points, to correct its pressure), 6 runs (99 to 102 atoms): 5,565 to 7,240 s each on 4 vCPUs (AMD EPYC).", "r²SCAN+rVV10 relaxation in VASP, 6 runs (99 to 102 atoms): 332 to 1,411 s each on 16 vCPUs (AMD EPYC, Intel Xeon).", "r²SCAN response to a field in VASP, 4 runs (99 to 102 atoms): 1,214 to 1,845 s each on 16 vCPUs (AMD EPYC, Intel Xeon).", "r²SCAN+rVV10 force constants in VASP, 4 runs (99 to 102 atoms): 454 to 804 s each on 16 vCPUs (AMD EPYC).", "r²SCAN+rVV10 elastic constants in VASP, 6 runs (99 to 102 atoms): 997 to 1,269 s each on 16 vCPUs (AMD EPYC).", "HSE06 levels in VASP, 4 runs (99 to 102 atoms): 184 to 204 s each on 16 vCPUs (AMD EPYC, Intel Xeon).", "r²SCAN optical spectrum in VASP, 4 runs (99 to 102 atoms): 395 to 1,015 s each on 16 vCPUs (AMD EPYC, Intel Xeon)."]}